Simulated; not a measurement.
{"formula": "LaY2AlN", "space_group": "P4/mmm", "property": "electric field gradients and quadrupole couplings", "method": {"name": "r²SCAN", "program": "dft", "known_error": "In our tests on 74 crystals, 83 quadrupole couplings of various elements lay typically 10% from the measured ones, and within 25% four times in five, though small ones can be far off."}, "notes": ["The gradients are for atoms at rest. Vzz is the tensor's principal value of largest size. A coupling is the size of eQVzz/h, for the isotope's tabulated quadrupole moment Q (Stone, IAEA, INDC(NDS)-0833, 2021)."], "caution": "Some of these results are doubtful; see the notes after them.", "structure": {"cell": {"a": 4.816, "c": 5.044}, "sites": [["La", "1a", 0, 0, 0], ["Y", "2e", 0, 0.5, 0.5], ["Al", "1c", 0.5, 0.5, 0], ["N", "1b", 0, 0, 0.5]], "relaxed_in": "r²SCAN", "starting_structure": "a calculated one from the Alexandria database"}, "values": {"sites": {"La": {"Vzz_1e21_V_per_m2": -21.5, "asymmetry": 0.0, "isotope": "139La", "quadrupole_coupling_size_MHz": 107, "highest_NQR_line_MHz": 23.0}, "Y": {"Vzz_1e21_V_per_m2": -17.0, "asymmetry": 0.07}, "Al": {"Vzz_1e21_V_per_m2": 0.74, "asymmetry": 0.0, "Vzz_axis": "along c", "isotope": "27Al", "quadrupole_coupling_size_MHz": 2.63, "highest_NQR_line_MHz": 0.789}, "N": {"Vzz_1e21_V_per_m2": -1.4, "asymmetry": 0.0, "isotope": "14N", "quadrupole_coupling_size_MHz": 0.694, "highest_NQR_line_MHz": 0.52}}}, "ground_state": {"method": "r²SCAN", "program": "dft", "energy_above_hull_meV_per_atom": 65, "magnetic_order": "none"}, "notes_on_the_results": {"notes": ["By Löwdin's projections, Al's p orbital along the axis of Vzz holds 0.87 electrons, and the two across it 0.85 each on average. These counts move charge from anions to cations, so they compare only between sites with like neighbours, and to about 0.03 electron. In our tests an imbalance of under 0.2 electron followed the gradient poorly.", "At La, Y and N, a coarser mesh of k-points may change the gradient by up to a quarter, or by 0.04 × 10²¹ V/m² where it is small."]}, "run_times": {"this_property": ["r²SCAN single point with electric field gradients, 2 runs (5 atoms): 15 s (1,568 k-points) and 25 s (3,168 k-points) on 4 vCPUs (AMD EPYC).", "r²SCAN single point (5 atoms, 700 k-points): 10 s on 4 vCPUs (AMD EPYC).", "Together these used 3.3 vCPU-minutes."]}}